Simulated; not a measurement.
{"formula": "KNp4O12", "space_group": "C2/m", "property": "orbital make-up of the electronic states", "method": {"name": "r²SCAN+U (U = 1 eV on Np), with Löwdin's projections of the states", "program": "dft", "known_error": "We haven't tested it with a U on an f shell, and without a U another choice of orbitals often changes a share by 10 to 60% of itself, and typically moves a centre by 0.1 eV, or by 0.3 for an early metal's d and 0.7 for a metal's p."}, "notes": ["The DFT code projects the states on free atoms' orbitals, made orthogonal by Löwdin's method, and our own script averages over energy, so counts and shares are approximate.", "A shell's centre is the mean energy of the middle 80% of its filled states, over all its element's atoms, and its marks are the means around their 10% and 90% points. Its count includes its share of the bonds, so a formally empty shell has one too.", "What a shell has below the lowest energy that is counted, as in the 2s bands of N, O and F, is left out, so its count can be short.", "Energies are from the valence-band top, and states are counted down to −12 eV, or −17 for K 3p. A shell may have gaps between its marks, so its centre is a mean and needn't be a level. Weight in a distant band can pull a mark far out, and the centre too.", "The U lowers the filled states of the shell that it acts on and raises the empty ones, so these figures depend on its size.", "In reality the 5f states of Np are much changed by spin–orbit coupling and by correlation, which are left out, so their figures are only a rough guide.", "The shares of the highest filled and the lowest empty state are means over any states that are degenerate with them. Those within 0.3 eV can differ, since a flatter band nearby can outweigh that state.", "The rest of the states lies in shells that aren't named, such as most elements' outer s, or in no orbital, as between the atoms. Most metals' empty p shells aren't projected on, so their neighbours' counts and shares take in part of that weight.", "The d shell of Np is wide enough to take in part of the neighbours' states, so its weight in the filled states can be too high.", "The remaining notes are on the crystal's structure and ground state.", "The ground state's moments on neptunium are the spins alone, without the orbital moments that spin–orbit coupling brings. The real moments on neptunium, and their order, may be quite different, or they may vanish.", "With spin–orbit coupling a gap in r²SCAN+U is usually too narrow, so it needn't be nearer the real one than the gap without.", "r²SCAN+U can choose the wrong magnetic order, or give one to a crystal that really has none.", "With a U, an order of the f orbitals can distort a crystal far more than it really does."], "caution": "The crystal's structure or ground state is in some doubt; see the notes after the results.", "structure": {"cell": {"a": 8.388, "b": 11.785, "c": 7.27, "beta": 124.35}, "sites": [["K", "2a", 0, 0, 0], ["Np", "2c", 0, 0, 0.5], ["Np", "2d", 0, 0.5, 0.5], ["Np", "4e", 0.25, 0.25, 0], ["O", "4g", 0, 0.2453, 0], ["O", "4i", 0.27, 0, 0.4854], ["O", "8j", 0.1092, 0.1162, 0.7334], ["O", "8j", 0.1471, 0.3679, 0.787]], "relaxed_in": "r²SCAN+U (U = 1 eV on Np)", "starting_structure": "a calculated one from the Alexandria database"}, "values": {"filled_shells": {"K 3p": {"electrons_per_atom": 6.0, "centre_eV": -11.9, "lower_mark_eV": -11.9, "upper_mark_eV": -11.9}, "Np 6d": {"electrons_per_atom": 1.5, "centre_eV": -3.61, "lower_mark_eV": -4.7, "upper_mark_eV": -2.2}, "Np 5f": {"electrons_per_atom": 3.6, "centre_eV": -1.76, "lower_mark_eV": -3.4, "upper_mark_eV": -0.3}, "O 2p": {"electrons_per_atom": 4.5, "centre_eV": -2.7, "lower_mark_eV": -4.3, "upper_mark_eV": -1.1}}, "shares_within_0.3_eV_of_the_valence_band_top_percent": {"Np 5f": 86, "O 2p": 12, "Np 6d": 1, "the rest": 1}, "shares_within_0.3_eV_of_the_conduction_band_bottom_percent": {"Np 5f": 92, "O 2p": 5, "Np 6d": 1, "the rest": 2}, "shares_of_the_highest_filled_state_percent": {"Np 5f": 81, "O 2p": 16, "Np 6d": 1, "the rest": 2}, "shares_of_the_lowest_empty_state_percent": {"Np 5f": 95, "O 2p": 3, "the rest": 2}}, "ground_state": {"method": "r²SCAN+U", "program": "dft", "energy_above_hull_meV_per_atom": 26, "magnetic_order": "antiferromagnetic"}, "notes_on_the_results": {"notes": ["The highest energy at which K 3p holds most of the states is −11.87 eV, and the next band begins 6.50 eV above that.", "The remaining notes are on the crystal's structure and ground state.", "The crystal's relaxation began in space group Im-3m with 17 atoms in the primitive cell, and didn't keep that symmetry.", "The electrons with a U may settle in several states, and this is the lowest that a search found in this cell.", "The ground state's band edges weren't searched for again with spin–orbit coupling, so its gap with that may be too wide."]}, "run_times": {"this_property": ["r²SCAN+U single point with density of states (34 atoms, 3×3×3 k-mesh, 7×7×7 k-mesh for the density of states, spin-polarised): 4.0 min on 16 vCPUs (AMD EPYC)."]}}